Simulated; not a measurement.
{"film": "amorphous In–Ga–Zn oxide (In:Ga:Zn = 1:1:2)", "defect": "an oxygen vacancy", "method": "Plane-wave PAW DFT in VASP 6.6.1, with the potentials In_d, Ga_d_GW, Zn, O and H, at 450 eV, in a periodic amorphous cell of about 72 metal atoms, made self-consistent at the one k-point (¼, ¼, ¼). Each run begins with a rough one in PBEsol, which in a charged cell gives a BRMIX warning, as it starts from neutral atoms. Every run is a single point at a structure that r²SCAN relaxed in our DFT code, in a cell that a learned potential had quenched. A defect's structure is a minimum from a search about one site. It needn't be the lowest there, nor its charge the stable one. The cell has one defect for about 100 O, and a uniform background cancels any charge. Its O are matched to the perfect film's by the least movement, which also names any vacant site, and a distance from the defect is from the nearest of that site and its H. r²SCAN and LAK are meta-GGAs, and HSE06 is a screened hybrid. A quadrupole coupling, as NMR sees it, is C_Q = eQV_zz/h, where V_zz is the largest principal value in size of the electric field gradient at the nucleus, with the atoms at rest and no spin. η is that tensor's asymmetry, from 0 to 1, and near 1 the sign of C_Q means little. Q is 2.85783 for ²H, −25.58 for ¹⁷O, 772 for ¹¹⁵In, 107 for ⁷¹Ga and 122 for ⁶⁷Zn, in mb (Pyykkö, Mol. Phys. 116, 1328, 2018), the last good to 8%. The cores are frozen, so their polarisation is left out. The atoms described are any H, any hydroxyl's O, the nearest metal to any H on metal and, where electrons are trapped, the nearby metal or pair of metals whose spheres gain most s electrons in r²SCAN. Beside an H, those must also match the metals that hold the electrons in our DFT code. If that leaves no O or no metal, the most changed one is added, which is that within 4 Å whose 1s level the defect moves most, up or down. In, Ga and Zn count as bonded to O within 2.65, 2.35 and 2.5 Å, and to H within 2.45, 2.2 and 2.25, and H to O within 1.3.", "film's_making": "The film is modelled by 8 cubic, periodic and stoichiometric cells of 162 atoms, with no surface and no hydrogen of their own. A learned potential cooled each from a melt, at 30 K/ps from 1,900 to 700 K, at no pressure. Most compositions were cooled more slowly, but those like this one then tend to crystallise. r²SCAN relaxed the cells to zero pressure, though a cube keeps a shear stress of about 1 GPa, and aged them: it put a vacancy (neutral, and +2) or a proton at each O, or a hydride beside each metal atom, relaxed, undid that and relaxed again, and kept any form that was over 0.04 eV lower with no O–O or metal–metal bond. A wider search can still find lower ones. A sputtered or ALD film isn't made so, and its structure may differ.", "known_errors": "Against PySCF's r²SCAN with all electrons in 11 small molecules, the gradients at In, Ga and Zn were on average 10 to 12% too small with the usual potentials, and 2 to 4% with semicore ones, which free the next s and p shells. With either they were about 4% too small at O, and 3% too large at H. In four cells of amorphous InGaZnO₄, semicore potentials raised In's by 10%, Ga's by 9% and Zn's by 4%. No value here is corrected for that. In five defects' cells with the usual potentials, a cutoff of 600 eV or four k-points moved an element's in r²SCAN by under 1% on average. No larger cell was tried, and no second code has repeated a film.", "lab_check": "Against seven measured couplings of Zn, Ga and O in crystalline oxides and hydroxides, r²SCAN's median miss was 20%, which misses our bar of 15%, LAK's 20% and HSE06's 18%. r²SCAN's were 20 to 26% too small at three Ga, 43% at the one Zn, and up to 17% too large at three O. With semicore potentials, which we tried afterwards, its median miss was 18%. We found none at In or H, or in a film.", "series": "Quadrupole couplings: oxygen vacancies in amorphous In–Ga–Zn oxide (In:Ga:Zn = 1:1:2)", "cell": {"name": "cell 5, site 159", "atoms_with_no_defect": "In18 Ga18 Zn36 O90", "side_Å": 12.83, "film's_density_g/cm³": 5.67}, "charge": "+2", "metals_about_the_vacant_site_in_the_perfect_film": "Zn4", "atoms_within_4_Å_of_the_defect_or_described_below,_by_their_numbers_in_this_cell,_xyz_in_Å": "the vacant site: 0.00 0.00 0.00; O 130: -1.60 -0.68 -1.12; Zn 43: 0.00 -1.40 -1.76; Zn 63: 2.17 -0.18 1.19; Zn 57: -2.46 -0.61 0.55; O 76: 3.04 -0.33 -0.48; O 137: 1.62 -1.92 1.96; O 98: 1.80 1.36 2.26; O 152: -1.86 -1.86 1.91; O 88: 0.80 -0.27 -3.22; Ga 35: -0.15 -2.60 2.10; O 114: 1.47 -2.68 -1.39; O 105: -2.81 0.87 1.74; O 87: 1.36 2.86 -1.37; O 97: -2.01 2.84 -0.56; Ga 34: -2.23 2.58 1.25; Zn 39: -0.51 3.24 -1.60; Zn 67: -2.05 -0.27 3.17; O 119: -0.41 0.52 3.76; Ga 21: 0.33 2.07 3.21; O 136: -0.73 3.13 2.14; Zn 50: -3.32 -0.94 -1.91; Ga 25: 3.20 -2.02 -1.15", "nuclei": [{"nucleus": "¹⁷O of atom 87", "is": "the most changed O within 4 Å", "neighbours_(and_how_many_O_each_metal_has)": "Ga at 1.83 Å (4 O), Zn at 1.92 Å (4 O), Zn at 1.92 Å (4 O)", "from_the_defect_Å": 3.45, "in_the_perfect_film": "Ga at 1.87 Å (4 O), Zn at 1.90 Å (3 O), Zn at 2.00 Å (4 O), Zn at 2.38 Å (4 O)", "moved_from_there_Å": 0.21, "in_the_perfect_film_in_r²SCAN": {"C_Q_MHz": 3.61, "η": 0.19}, "C_Q_MHz": {"r²SCAN": 4.34, "LAK": 4.1, "HSE06": 4.5}, "η": {"r²SCAN": 0.38, "LAK": 0.36, "HSE06": 0.37}}, {"nucleus": "⁶⁷Zn of atom 63", "is": "the most changed metal within 4 Å", "neighbours": "O at 1.89, 1.91, 1.98 and 2.38 Å; nearest metal Ga at 2.79 Å", "from_the_defect_Å": 2.49, "in_the_perfect_film": "O at 1.95, 1.96, 2.03 and 2.03 Å; nearest metal Ga at 3.11 Å", "moved_from_there_Å": 0.57, "in_the_perfect_film_in_r²SCAN": {"C_Q_MHz": 8.3, "η": 0.9}, "C_Q_MHz": {"r²SCAN": 41.6, "LAK": 42.4, "HSE06": 42.0}, "η": {"r²SCAN": 0.4, "LAK": 0.39, "HSE06": 0.42}}], "other_atoms_within_4_Å": {"columns": "the atom (and its neighbours), its distance from the defect in Å, C_Q in MHz in the perfect film in r²SCAN, the same here in r²SCAN, LAK and HSE06, and η here in r²SCAN", "rows": ["O 130 (Zn3, was InZn3) 2.07 3.38 -4.22 -3.94 -4.40 0.96", "Zn 43 (4 O, was 5 O) 2.25 -11.8 26.7 27.2 -27.5 0.96", "Zn 57 (4 O) 2.60 -20.2 27.7 28.0 28.3 0.86", "O 76 (Ga2Zn) 3.10 5.32 5.41 4.99 5.63 0.06", "O 137 (Ga2Zn) 3.18 4.85 5.38 5.10 5.54 0.65", "O 98 (Ga2Zn) 3.19 5.86 6.16 5.88 6.32 0.20", "O 152 (GaZn3) 3.26 2.97 2.89 2.77 2.99 0.89", "O 88 (In2Zn2) 3.33 -2.36 -2.41 -2.25 -2.40 0.19", "Ga 35 (4 O) 3.34 17.0 18.7 18.6 19.3 0.60", "O 114 (InGa2Zn) 3.36 1.71 2.14 2.03 2.18 0.27", "O 105 (GaZn3) 3.42 2.57 2.58 2.42 2.69 0.86", "O 97 (InGaZn) 3.52 4.41 4.14 3.66 4.38 0.75", "Ga 34 (4 O) 3.63 -7.8 8.5 8.5 8.8 0.86", "Zn 39 (4 O, was 3 O) 3.65 53.7 32.4 32.9 33.0 0.95", "Zn 67 (4 O) 3.79 21.1 21.7 21.9 22.1 0.49", "O 119 (GaZn2) 3.82 3.63 3.53 3.24 3.68 0.86", "Ga 21 (4 O) 3.84 -11.7 -12.6 -12.5 -13.2 0.47", "O 136 (Ga2Zn) 3.86 5.29 5.45 5.04 5.67 0.47", "Zn 50 (4 O) 3.94 24.3 21.0 21.1 21.6 0.92", "Ga 25 (4 O) 3.96 17.4 16.5 16.5 17.4 0.73"]}, "run_times": ["r²SCAN ground state, with core levels and field gradients, in VASP, 2 runs (161 to 162 atoms): 559 to 824 s each on 16 vCPUs (AMD EPYC).", "LAK ground state, with core levels and field gradients, in VASP (161 atoms): 550 s on 16 vCPUs (AMD EPYC).", "HSE06 ground state, with core levels and field gradients, in VASP (161 atoms): 3,000 s on 16 vCPUs (AMD EPYC)."]}